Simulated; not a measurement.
{"material": "amorphous Si₇₁Ca₁₉B₁₀ oxynitride with 71% N", "nominal_atomic_percent": {"B": 4.35, "Ca": 8.26, "N": 40.12, "O": 16.39, "Si": 30.88}, "how_its_cells_were_made": "The learned potential PET-MAD-S 1.6 cooled 6 melts of about 100 atoms (starting temperature 3600 to 4400 K) at 99 to 120 K/ps, with its pressure corrected to DFT's, to 45% of their starting temperature, and then to 300 K in a few ps. VASP, in r²SCAN+rVV10 without spin, then relaxed each glass's atoms and volume at 0 K. Springs kept the hot anions from pairing. So fast a quench leaves more disorder than a real glass has, and the composition may really crystallise or unmix.", "cell": "Number 5 of 6. One cell's values scatter about the glass's.", "atoms_in_the_cell": {"B": 5, "Ca": 8, "N": 39, "O": 17, "Si": 30}, "structure": {"method": "A learned potential's quench, last relaxed in r²SCAN+rVV10 by our DFT code.", "cubic_cell_side_angstrom": 10.508, "positions_angstrom": {"B": [[2.82, 5.51, 7.7], [9.06, 2.73, 7.64], [5.62, 1.26, 4.31], [8.19, 2.6, 0.91], [8.51, 3.19, 3.09]], "Ca": [[0.33, 10.28, 2.18], [1.75, 2.38, 7.05], [7.66, 10.29, 2.58], [3.31, 10.38, 6.04], [8.45, 7.77, 6.16], [6.36, 4.39, 4.0], [6.07, 9.04, 8.56], [10.45, 5.38, 8.46]], "N": [[4.06, 2.65, 7.48], [3.99, 4.44, 2.43], [5.3, 7.08, 9.99], [2.73, 0.52, 8.4], [7.14, 6.53, 7.79], [4.07, 5.54, 6.92], [8.52, 1.65, 6.75], [6.6, 6.25, 2.15], [5.39, 8.35, 2.31], [1.08, 5.25, 1.87], [5.02, 10.39, 4.25], [9.36, 0.35, 4.21], [7.14, 2.37, 10.41], [7.1, 8.41, 4.37], [9.94, 9.88, 6.72], [2.54, 6.06, 8.95], [8.25, 9.91, 8.87], [10.34, 2.67, 8.3], [8.2, 5.61, 5.41], [5.6, 0.38, 1.49], [4.75, 8.39, 6.17], [3.48, 6.76, 1.19], [4.05, 2.14, 10.47], [2.45, 6.61, 5.15], [8.71, 4.63, 2.79], [9.44, 3.39, 0.5], [1.34, 1.05, 5.08], [7.47, 5.22, 10.37], [5.71, 4.4, 8.87], [8.27, 3.94, 7.96], [1.04, 8.08, 1.75], [0.11, 7.24, 6.94], [2.45, 3.55, 4.59], [5.08, 2.51, 4.11], [0.49, 9.32, 9.27], [3.03, 8.69, 10.19], [1.36, 2.92, 0.34], [8.04, 2.22, 2.24], [2.73, 1.91, 2.61]], "O": [[6.19, 4.19, 6.28], [0.23, 4.79, 4.97], [9.08, 9.46, 0.99], [6.94, 1.06, 4.63], [3.14, 9.5, 2.39], [10.02, 0.94, 10.42], [0.82, 8.91, 4.66], [9.33, 6.58, 1.1], [7.02, 9.83, 6.58], [0.29, 2.73, 2.9], [5.46, 0.72, 9.11], [9.97, 6.78, 3.61], [8.6, 3.05, 4.48], [1.76, 4.77, 7.02], [1.93, 8.83, 6.91], [1.98, 0.37, 0.51], [5.18, 6.4, 4.44]], "Si": [[0.11, 10.35, 5.18], [5.99, 9.26, 5.32], [4.2, 6.83, 5.74], [3.73, 3.1, 3.41], [1.8, 4.96, 5.32], [6.2, 7.36, 3.48], [10.45, 2.42, 9.95], [2.58, 8.37, 1.35], [2.08, 10.02, 9.59], [5.64, 1.4, 0.19], [8.45, 0.03, 7.34], [6.39, 5.97, 9.2], [5.31, 7.05, 1.23], [1.29, 7.74, 5.75], [8.44, 1.52, 5.02], [2.64, 1.88, 0.87], [0.33, 3.67, 1.53], [9.37, 5.39, 4.27], [4.02, 1.58, 8.78], [1.53, 2.22, 3.87], [7.22, 3.77, 9.42], [3.49, 7.07, 9.85], [0.12, 6.78, 2.08], [7.49, 5.1, 6.85], [9.47, 9.94, 10.01], [4.72, 9.93, 2.55], [4.94, 4.08, 7.37], [8.06, 5.6, 1.41], [0.4, 8.79, 7.66], [2.78, 5.34, 1.87]]}}, "density": {"method": "The volume that VASP's r²SCAN+rVV10 gave after the learned potential's quench.", "known_error": "It was 4% from the measured density (root mean square) in 45 oxide glasses and dense films.", "g_per_cm3": 2.91}, "thermal_conductivity": {"method": "Calculated by the harmonic theory of Allen and Feldman, in r²SCAN+rVV10 without spin, by our plane-wave PAW DFT code. That relaxed the cell's atoms again at its volume, to 0.003 eV/Å, and found its force constants by perturbation theory, at 500 eV and Γ. They were interpolated to 4×4×4 wavevectors, with the long-ranged forces of the Born charges. A mode's diffusivity sums its couplings to the others by the heat flux, and we gave that sum's delta function a Gaussian's standard deviation of 1.7 meV, which is four spacings of the lower half of the modes. The modes have Bose–Einstein statistics, and the structure is frozen at every temperature. Anharmonicity, the long free paths of sound waves, any electrons' heat and a film's interfaces are left out.", "known_error": "It usually reads low, and it failed its check on films. For about 55 bulk oxide glasses at room temperature, it gave a median 0.8 of the measured value, and 0.65 to 1.1 for eight in ten. About a quarter of those were measured as diffusivities, which we multiplied by our own heat capacities. For 19 oxide and nitride films the median was 0.8 too, but that range was 0.5 to 1.6, and it predicted the changes between one laboratory's films no better than assuming none. In–Zn and In–Ga–Zn oxides read 0.45 to 0.75, and no oxide of Hf or Zr could be checked. Other temperatures are nearly unchecked, and the cold values can be much lower still, as Si₃N₄'s was at 100 K.", "at_300_k_w_per_m_k": 1.07, "along_x_y_and_z_at_300_k_w_per_m_k": [1.11, 1.02, 1.09], "by_temperature_w_per_m_k": {"100 K": 0.443, "150 K": 0.673, "200 K": 0.846, "250 K": 0.976, "300 K": 1.07, "400 K": 1.21, "500 K": 1.29, "600 K": 1.34}}, "dielectric_response": {"method": "Perturbation theory in r²SCAN+rVV10 by our DFT code, on a shifted 2×2×2 mesh, with the ions' part from the harmonic modes at Γ. One soft mode can dominate that part in a cell.", "known_error": "These weren't themselves checked against measurements. In 356 oxide cells both constants were a median 2% above those of a method in VASP, whose static constant erred by about 25% against measured oxides. That one was 1.6 to 1.8 times too high for five of nine films with much La or Zr, and only 0.4 to 0.6 of the four highest measured constants, those of Nb₂O₅, SrTa₂O₆, LaLuO₃ and a bismuth borate.", "electronic_dielectric_constant": 3.65, "static_dielectric_constant": 8.48, "mean_born_charges_e": {"B": 2.12, "Ca": 2.44, "N": -2.33, "O": -2.03, "Si": 3.17}}, "run_times": ["r²SCAN+rVV10 relaxation, perturbation theory with a field and Allen–Feldman sums in our DFT code (99 atoms): 331 s on 16 vCPUs (AMD EPYC)."]}